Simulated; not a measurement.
{"formula": "TiPtAl", "space_group": "P6_3/mmc", "property": "altermagnetism and spin splitting", "method": {"name": "r²SCAN", "program": "dft", "known_error": "Its classing of a given order agreed with a second analysis for all 137 antiferromagnets in our tests, so it is as sure as the calculated order and structure."}, "notes": ["In the calculated order, spins are opposed in half of the Ti–Ti pairs at 2.75 Å. The real crystal's pattern can be another.", "The values leave out spin–orbit coupling.", "The remaining notes are on the crystal's structure and ground state.", "A real form can lie above another if it is made at high pressure or temperature. DFT can also misrank two forms, as r²SCAN puts rutile above anatase, and hcp Co above bcc.", "r²SCAN can give a metal moments that are too large, or that the real one lacks, and can choose the wrong order."], "caution": "The crystal's structure or ground state is in some doubt; see the notes after the results.", "structure": {"cell": {"a": 4.395, "c": 5.496}, "sites": [["Ti", "2a", 0, 0, 0], ["Pt", "2c", "1/3", "2/3", 0.25], ["Al", "2d", "1/3", "2/3", 0.75]], "relaxed_in": "r²SCAN", "starting_structure": "a calculated one from the Materials Project"}, "values": {"is_altermagnet": false, "largest_spin_moment_within_a_sphere_μB": 0.4}, "ground_state": {"method": "r²SCAN", "program": "dft", "energy_above_hull_meV_per_atom": 9, "magnetic_order": "antiferromagnetic"}, "notes_on_the_results": {"notes": ["It isn't an altermagnet, since a translation takes one spin's atoms to the other's, which makes the two spins' bands the same at every k-point. None of the orders that were searched is one.", "The remaining notes are on the crystal's structure and ground state.", "The crystal lies 9 meV per atom above another structure of this formula, one built by analogy with a form of HfPtAl, in space group P-62c.", "In its magnetic order, a distortion shifts atoms by up to 0.02 Å, which is averaged out in the structure that is given."]}}